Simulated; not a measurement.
{"formula": "Y4CO3", "space_group": "P2/c", "property": "electric field gradients and quadrupole couplings", "method": {"name": "r²SCAN", "program": "dft", "known_error": "In our tests on 74 crystals, 83 quadrupole couplings of various elements lay typically 10% from the measured ones, and within 25% four times in five, though small ones can be far off."}, "notes": ["The gradients are for atoms at rest. Vzz is the tensor's principal value of largest size. A coupling is the size of eQVzz/h, for the isotope's tabulated quadrupole moment Q (Stone, IAEA, INDC(NDS)-0833, 2021). A site's number counts its element's sites in the structure's order."], "caution": "Some of these results are doubtful; see the notes after them.", "values": {"sites": {"Y1": {"Vzz_1e21_V_per_m2": 9.14, "asymmetry": 0.45}, "Y2": {"Vzz_1e21_V_per_m2": -8.68, "asymmetry": 0.23}, "C": {"Vzz_1e21_V_per_m2": 0.14, "asymmetry": 0.67}, "O1": {"Vzz_1e21_V_per_m2": 0.94, "asymmetry": 0.83, "Vzz_axis": "at 58° to its shortest bond (to Y)", "isotope": "17O", "quadrupole_coupling_size_MHz": 0.579, "highest_NQR_line_MHz": 0.158}, "O2": {"Vzz_1e21_V_per_m2": 0.57, "asymmetry": 0.83, "Vzz_axis": "at 41° to its shortest bond (to Y)", "isotope": "17O", "quadrupole_coupling_size_MHz": 0.352, "highest_NQR_line_MHz": 0.096}, "O3": {"Vzz_1e21_V_per_m2": -0.87, "asymmetry": 0.43, "Vzz_axis": "at 49° to its shortest bond (to Y)", "isotope": "17O", "quadrupole_coupling_size_MHz": 0.537, "highest_NQR_line_MHz": 0.156}}}, "structure": {"cell": {"a": 5.963, "b": 6.906, "c": 5.975, "beta": 109.35}, "sites": [["Y", "4g", 0.2452, 0.1206, -0.0001], ["Y", "4g", 0.246, 0.3704, 0.4949], ["C", "2e", 0, 0.131, 0.25], ["O", "2e", 0, 0.6206, 0.25], ["O", "2f", 0.5, 0.3809, 0.25], ["O", "2f", 0.5, 0.8663, 0.25]], "relaxed_in": "r²SCAN", "starting_structure": "a calculated one from the Alexandria database"}, "ground_state": {"method": "r²SCAN", "program": "dft", "energy_above_hull_meV_per_atom": 41, "magnetic_order": "none"}, "notes_on_the_results": {"notes": ["By Löwdin's projections, O1's p orbital along the axis of Vzz holds 1.66 electrons, and the two across it 1.67 each on average; O2's p orbital along the axis of Vzz holds 1.66 electrons, and the two across it 1.67 each on average; O3's p orbital along the axis of Vzz holds 1.67 electrons, and the two across it 1.66 each on average. These counts move charge from anions to cations, so they compare only between sites with like neighbours, and to about 0.03 electron. In our tests an imbalance of under 0.2 electron followed the gradient poorly.", "At Y1, Y2 and C, a coarser mesh of k-points may change the gradient by up to a quarter, or by 0.04 × 10²¹ V/m² where it is small.", "Where the asymmetry is near 1, Vzz's sign and axis say little."]}, "run_times": {"this_property": ["r²SCAN single point with electric field gradients, 2 runs (16 atoms): 14 s (392 k-points) and 24 s (810 k-points) on 16 vCPUs (AMD EPYC).", "r²SCAN single point (16 atoms, 392 k-points): 24 s on 16 vCPUs (AMD EPYC).", "Together these used 17 vCPU-minutes."]}}